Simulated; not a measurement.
{"formula": "Pd2TiIn", "space_group": "Fm-3m", "property": "relaxed structure and ground state", "method": {"name": "RPBE", "program": "dft", "in_general": "The crystal is relaxed with density functional theory in a plane-wave PAW code, using RPBE, a GGA functional, with spin. DFT starts from a learned potential's guess (PET-MAD or PET-OMat) where that lies near the starting structure, and from the starting structure too where the guess goes far. A few collinear magnetic orders are tried wherever a moment survives, and the relaxation keeps the starting symmetry unless such an order lowers it. All this is at 0 K, for perfectly ordered crystals, without zero-point energy, spin–orbit coupling, a Hubbard U or long-range dispersion forces."}, "structure": {"cell": {"a": 6.512}, "sites": [["Pd", "8c", 0.25, 0.25, 0.25], ["Ti", "4a", 0, 0, 0], ["In", "4b", 0.5, 0.5, 0.5]], "relaxed_in": "RPBE", "starting_structure": "a calculated one from the Materials Cloud three-dimensional crystals database, as copied in the data set Massive Atomic Diversity", "before_relaxation": {"space_group": "Fm-3m", "cell": {"a": 6.359}, "sites": [["Pd", "8c", 0.25, 0.25, 0.25], ["Ti", "4a", 0, 0, 0], ["In", "4b", 0.5, 0.5, 0.5]]}}, "values": {"volume_Å3_per_atom": 17.26, "density_g_per_cm3": 9.03, "formation_energy_eV_per_atom": -0.547, "band_gap_eV": 0.0, "magnetic_order": "none"}, "notes_on_the_results": {"notes": ["Relaxed Pd₂TiIn: space group Fm-3m, 4 atoms in the primitive cell, 17.26 Å³ per atom, 9.03 g/cm³", "Neighbours: Pd has 4 Ti at 2.82 Å, 4 In at 2.82 Å and 6 Pd at 3.26 Å. Ti has 8 Pd at 2.82 Å and 6 In at 3.26 Å. In has 8 Pd at 2.82 Å and 6 Ti at 3.26 Å.", "Formation energy: −0.547 eV per atom, from fcc Pd (space group Fm-3m, ferromagnetic in RPBE, unlike the real metal), hcp Ti (space group P6_3/mmc) and tetragonal In (space group I4/mmm).", "Magnetism: no moments. No lower state came from starting with parallel or opposed spins. The first, coarse run had moments, which died in the relaxation.", "Band gap (RPBE): none, so it is a metal. The density of states at the Fermi level, averaged over about 0.1 eV, is 0.94 per eV per atom."]}, "run_times": {"this_calculation": ["RPBE single point, 12 runs: from 3 s (4 atoms, 5×5×5 k-mesh, spin-polarised) to 12 s (8 atoms, 256 k-points, spin-polarised, light settings) on 4 vCPUs (AMD EPYC), summing to 79 s.", "RPBE relaxation, 3 runs (4 atoms): from 6 s (8×8×8 k-mesh, spin-polarised, 5 steps) to 8 s (15×15×15 k-mesh, 2 steps) on 4 vCPUs (AMD EPYC), summing to 21 s.", "RPBE single point with band energies (4 atoms, 9×9×9 k-mesh, bands at 108 k-points): 5 s on 4 vCPUs (AMD EPYC).", "Together these used 7.0 vCPU-minutes."]}}